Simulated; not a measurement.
{"formula": "Na3AlV2O8", "space_group": "P-3m1", "property": "relaxed structure and formation energy", "method": {"name": "r²SCAN", "program": "dft", "known_error": "On oxides and halides in our tests, it missed measured formation enthalpies by 0.07 eV per atom and volumes by 1% on average. Its competing phases and elements may have used any of our builds. Put on one zero, their energies agreed within 0.13 meV per atom in nine of ten, but about one magnetic run in fifty ended in another state."}, "notes": ["A learned potential took the relaxation's first steps, and DFT finished it. No distortion of lower symmetry was looked for, except any that an order of spins or orbitals brings, so the crystal may be unstable against one.", "The hull is built from a list of measured and predicted phases of these elements, in the same method. Most of those were relaxed by a learned potential and then loosely by DFT, which in a few left the potential's cell as it was.", "In our tests the cohesive energies of 22 transition metals missed by 0.4 eV per atom on average, and a compound carries its elements' errors in proportion.", "A label such as Na1 counts that element's sites, in the structure's order.", "The formation energy is relative to bcc Na, fcc Al, bcc V and O₂ molecules.", "Our list of phases has no other structure of this formula, so none was compared.", "In a chromate or an alkali metal's vanadate, the gap in r²SCAN can be too wide, as four were by 15 to 23% in our tests."], "structure": {"cell": {"a": 5.395, "c": 6.676}, "sites": [["Na", "1a", 0, 0, 0], ["Na", "2d", "1/3", "2/3", 0.342], ["Al", "1b", 0, 0, 0.5], ["V", "2d", "1/3", "2/3", 0.7688], ["O", "2d", "1/3", "2/3", 0.0153], ["O", "6i", 0.1627, 0.8373, 0.6698]], "relaxed_in": "r²SCAN", "before_relaxation": {"source": "a calculated one from the Alexandria database", "space_group": "P-3m1", "cell": {"a": 5.485, "c": 6.814}, "sites": [["Na", "1a", 0, 0, 0], ["Na", "2d", "1/3", "2/3", 0.3368], ["Al", "1b", 0, 0, 0.5], ["V", "2d", "1/3", "2/3", 0.7656], ["O", "2d", "1/3", "2/3", 0.012], ["O", "6i", 0.1619, 0.8381, 0.6679]]}}, "values": {"formation_energy_eV_per_atom": -2.59, "energy_above_hull_meV_per_atom": 15, "cohesive_energy_eV_per_atom": 5.37, "band_gap_eV": 3.66, "gap_is_direct": true, "least_direct_gap_eV": 3.66, "density_g_per_cm3": 3.21, "volume_Å3_per_atom": 12.02, "magnetic_order": "none", "dimensions_of_bonding": 3, "is_polar": false, "nearest_neighbours_Å": {"V–O": 1.65, "Al–O": 1.9, "Na–O": 2.18}, "neighbours": {"Na1": "12 O (6 at 2.68 and 6 at 3.12 Å)", "Na2": "10 O (1 at 2.18, 6 at 2.70 and 3 at 2.71 Å)", "Al": "6 O at 1.90 Å [AlO₆ octahedron]", "V": "4 O (1 at 1.65 and 3 at 1.73 Å) [VO₄ tetrahedron, angles 106 to 113°]", "O1": "1 V at 1.65 Å and 4 Na (1 at 2.18 and 3 at 3.12 Å)", "O2": "1 V at 1.73 Å, 1 Al at 1.90 Å (V–O–Al 166°) and 4 Na (1 at 2.68, 2 at 2.70 and 1 at 2.71 Å)"}, "shortest_distances_of_other_pairs_Å": {"Na–V": 2.85, "Na–Al": 3.29, "Al–V": 3.6, "Na–Na": 3.76}, "lowest_mixture_of_other_formulas": [{"formula": "Na4V2O7", "space_group": "C2/c", "share_of_atoms": 0.464, "formation_energy_eV_per_atom": -2.414, "structure_is_from": "the Materials Project"}, {"formula": "NaVO3", "space_group": "C2/c", "share_of_atoms": 0.357, "formation_energy_eV_per_atom": -2.502, "structure_is_from": "the Materials Project"}, {"formula": "Al2O3", "space_group": "R-3c", "share_of_atoms": 0.179, "formation_energy_eV_per_atom": -3.308, "structure_is_from": "the Materials Project"}], "energy_above_that_mixture_meV_per_atom": 15}, "notes_on_the_results": {"notes": ["Through its 12 O, Na1 shares faces with 6 Na and 2 Al, edges with 6 Na and 6 V, and corners with 6 Na. Through its 10 O, Na2 shares faces with 6 Na, 3 Al and 1 V, edges with 3 V, and corners with 9 Na and 1 V. Through its 6 O, Al shares faces with 8 Na, and corners with 6 V. Through its 4 O, V shares a face with 1 Na, edges with 6 Na, and corners with 1 Na and 3 Al.", "No moments survive from a start with parallel spins.", "The band gap is direct, at Γ."]}, "run_times": {"relaxation_and_ground_state": ["The learned potential PET-OMat, first guess at the structure, which DFT may not use (14 atoms): 9 s on 4 vCPUs (AMD EPYC).", "r²SCAN single point, 2 runs (14 atoms): 17 s (72 k-points, spin-polarised) and 18 s (288 k-points) on 4 vCPUs (Intel Xeon).", "r²SCAN relaxation (14 atoms, 72 k-points, 7 steps): 21 s on 4 vCPUs (Intel Xeon).", "r²SCAN single point with band energies, 2 runs (14 atoms, 72 k-points): 9 s (bands at 5 k-points) and 21 s (bands at 60 k-points) on 4 vCPUs (Intel Xeon).", "Together these used 6.3 vCPU-minutes."]}}